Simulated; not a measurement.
{"property": "core-level binding energies and their shifts (XPS)", "surface": "amorphous Si₃N₄ with 4.3 NH₂ and 4.3 NH per nm²", "species": "O2 (oxygen), after a reaction on the surface. It is split into O (bonded to the surface's N) and O (bonded to the surface's Si). Within the adsorbate 1 O–O bond opened. Within the slab 1 Si–N bond opened. Its two O are still only 1.62 Å apart, as in a strained peroxide.", "structure_from": "r²SCAN+rVV10 in our DFT code relaxed it, after a search with a learned potential. That search was for the whole adsorbate and met this product on the way, so other products may lie lower, and the barrier to it wasn't calculated. In that functional it lies at -0.33 eV from the clean slab and the free adsorbate.", "series": ["Core levels of the products of the adsorption of light diatomic gases on amorphous Si₃N₄ with 4.3 NH₂ and 4.3 NH per nm², changing the molecule", "Core levels of the products of the adsorption of oxidants on amorphous Si₃N₄ with 4.3 NH₂ and 4.3 NH per nm², changing the oxidant", "Core levels of the products of the adsorption of O2 on NHx-ended silicon nitride, changing its form and face"], "slab": "The slab was cut from a glass that learned NEP potentials quenched from the melt, and that r²SCAN+rVV10 relaxed to zero stress. Its lower part is held, and the cut bonds there are capped with H. The learned PET-MAD-S 1.6 annealed both the glass and the slab's top, and r²SCAN+rVV10 then chose among several forms. Here its cell has 31 Si, 46 N, 28 H and 2 O in all, on 1.16 nm², which makes 0.86 of the added species per nm². This is one patch of 1.2 nm² of one glass, whose sites differ from each other and from other patches'. Its top has tetrahedra that share an edge, which may be unusually reactive. The clean face is metastable, as a rearranged form of a slab of 105 atoms lies about 2.9 eV lower in r²SCAN+rVV10.", "definition": "A binding energy is the energy that takes one electron out of that atom's core shell, with the other electrons relaxed and the nuclei held, as in the main line of an X-ray photoelectron spectrum (XPS). It counts from the clean face's vacuum level, with the substrate's own lines held where they are on the clean face, as spectra are aligned in practice. A measured spectrum counts from the sample's Fermi level, and so lies several eV lower, so it's the distances between the lines here, the substrate's included, that compare with one. A shift is this line less the other, so that a positive one is a higher binding energy. Its initial-state part is the change in the depth of the shell's Kohn–Sham level without a hole, and its final-state part is the rest, which is negative where the hole is better screened. Satellites, multiplets and vibrations are left out.", "method": "Plane-wave PAW DFT in VASP 6.6.1, in r²SCAN, HSE06 and PBEsol, all on that one structure, with a cutoff of 450 eV, real-space projectors, Gaussian smearing of 0.05 eV, the Γ point, and the Coulomb kernel cut off across the vacuum. The PAW files are Si_GW, N_GW, H and O. Each energy is the difference of two self-consistent total energies, with and without the hole (ΔSCF). The hole is spherical and has no spin, and the rest of the core is frozen. The runs have no spin. The electron leaves the slab. Our own classical correction turns the thin slab, with a hole in every cell, into a thick solid with one hole. It treats the hole as a charge in a layered dielectric (after Komsa and Pasquarello, Phys. Rev. Lett. 110, 095505, 2013), whose permittivity is the slab's own answer to a field in r²SCAN. With a hole the bands' fillings are held, with few or no empty bands, so VASP's warnings of too few bands and of their order are expected. The energy is minimised until a step gains under 3 meV, or for at most 16 steps (twice, if those still gain over 30), in PBEsol from the ground state's orbitals, and then in each other functional from the last one's. That aims at the state which grows out of the ground state, though where the hole pulls an empty level down, electrons can drift into it. Charges are Bader's, from critic2, and count the hole's own. They're only a rough guide to a shift, since a hole makes its atom's basin swell, and the border between two atoms of one element moves easily. So a species' gain of Bader electrons overstates what the hole draws from the slab, most of all where its atom is bonded to the surface. A bond here is a distance within about 0.4 Å of the sum of two covalent radii.", "scale": "The calculation gives only differences, so each functional is made to match one measured line of each element, which no shift depends on: O 1s at 539.9 eV in H2O gas (as given by Ozaki et al., 2016); Si 2p3/2 at 107.1 eV in SiH4 gas (our estimate from the 107.3 eV that Ozaki et al., 2016 give for Si 2p, which we take for the doublet's centre); N 1s at 405.52 eV in NH3 gas (as given by Jana and Herbert, 2023).", "known_errors": "Our lab check was on OH, water and small molecules on oxides, half of them on TiO₂. r²SCAN missed 14 measured shifts between two lines of one element in one sample by 0.30 eV on average, or 11% of their mean size (HSE06 by 0.31 eV and PBEsol by 0.29 eV), and by 1.1 at most, and had the right sign in 14 of the 14 of 0.2 eV or more. It missed 4 distances between lines of unlike elements by 0.34 eV on average, or 0.16% (HSE06 by 0.26 eV and PBEsol by 0.53 eV), and by 0.5 at most. That met our own marks. It had no case like this one, with such a species on this sort of substrate, so these values' errors may be larger. On the molecules by which we chose the PAW files, r²SCAN's shifts differed on average from those of all-electron PySCF, whose whole core relaxes, by 0.03 eV for O (2%; 8 molecules; 0.05 eV in the final-state part alone), 0.18 eV for Si (7%; 6 molecules; 0.11 eV in the final-state part alone) and 0.04 eV for N (1%; 8 molecules; 0.02 eV in the final-state part alone). In tests on a few insulators and semiconductors, a line moved by 0.03 eV on average and 0.16 at most with the holes twice as far apart, at the same coverage (21 holes, in PBEsol); by 0.03 eV on average and 0.10 at most with a thicker slab (9 holes, in PBEsol); by 0.01 eV on average and 0.08 at most with a finer k-mesh (15 holes, in PBEsol); by 0.03 eV on average and 0.13 at most with a cutoff of 600 eV and exact projectors (9 holes, in r²SCAN). Between our thin slabs of one compound, the distance of the substrate's own lines from each other varies by up to about 0.4 eV (0.7 in SrTiO₃). No shift of a surface species from a free molecule was checked against measurements, and such a one also has the error of the face's vacuum level. The lines are for this coverage, and include the field of the species in the other cells. In three PBEsol tests outside metals, a quarter of the coverage moved a line by 0.14 to 0.37 eV, or 14 to 27% of the species' change to the vacuum level. A line also depends on its structure: bonds 0.02 Å shorter moved one molecule's Hf 4f by 0.22 eV.", "substrate": {"about": "Its own lines are of a hole on one atom near the clean slab's middle, which is only 5 Å under its outermost atoms, moved by their initial-state shifts to the mean of that element's atoms there.", "binding_energy_eV": {"Si 2p3/2": {"r²SCAN": 105.23, "HSE06": 105.27, "PBEsol": 105.11}, "N 1s": {"r²SCAN": 401.02, "HSE06": 401.07, "PBEsol": 401.17}}, "standard_deviation_of_those_atoms'_levels_in_r²SCAN_eV": {"Si": 0.29, "N": 0.36}, "electronic_permittivity_in_the_slab's_middle_in_r²SCAN": 4.1, "change_of_the_vacuum_level_from_the_clean_face's_in_r²SCAN_eV": 0.6}, "lines": [{"line": "O 1s", "atom": "O1", "which_is": "O in O2, bonded to O, and to Si of the surface", "atoms_like_it_with_itself": 1, "bond_lengths_ang": {"O": [1.62], "surface Si": [1.67]}, "height_over_the_clean_face's_outermost_heavy_atom_ang": -0.6, "doubt": "Its energy was slow to settle, probably as electrons drifted into a level that the hole pulls down. So every functional's value may include some or all of that transfer, and a measured line may be split, or lie higher. ", "binding_energy_eV": {"r²SCAN": 534.45, "HSE06": 534.55, "PBEsol": 534.53}, "shifts": [{"from": "free H2O's O bonded to 2 H", "eV": {"r²SCAN": -5.45, "HSE06": -5.35, "PBEsol": -5.37}, "initial-state_part_in_r²SCAN_eV": -0.91, "final-state_part_in_r²SCAN_eV": -4.54}], "in_r²SCAN": {"bader_charge_without_and_with_the_hole_e": [-0.99, -0.66], "species'_gain_of_bader_electrons_with_the_hole": 0.56, "correction_for_the_hole's_images_already_included_eV": 2.31}}, {"line": "O 1s", "atom": "O2", "which_is": "O in O2, bonded to O, and to N of the surface", "atoms_like_it_with_itself": 1, "bond_lengths_ang": {"O": [1.62], "surface N": [1.32]}, "height_over_the_clean_face's_outermost_heavy_atom_ang": 0.2, "rerun": "So r²SCAN and HSE06 were run again from r²SCAN's own ground state, which stops sooner, with less of that transfer, and those are the values here. Where a transfer is real, the first value may be the better one. PBEsol's correction for the images takes the new dipole too. At first r²SCAN gave 536.90 eV.", "doubt": "Its energy was slow to settle, probably as electrons drifted into a level that the hole pulls down. So every functional's value may include some or all of that transfer, and a measured line may be split, or lie higher. ", "binding_energy_eV": {"r²SCAN": 537.15, "HSE06": 537.43, "PBEsol": 537.09}, "shifts": [{"from": "free H2O's O bonded to 2 H", "eV": {"r²SCAN": -2.75, "HSE06": -2.47, "PBEsol": -2.81}, "initial-state_part_in_r²SCAN_eV": 1.42, "final-state_part_in_r²SCAN_eV": -4.17}], "in_r²SCAN": {"bader_charge_without_and_with_the_hole_e": [-0.28, -0.19], "species'_gain_of_bader_electrons_with_the_hole": 0.79, "correction_for_the_hole's_images_already_included_eV": 2.29}}, {"line": "Si 2p3/2", "atom": "Si3", "which_is": "surface Si bonded to 3 N, and to O of the species", "atoms_like_it_with_itself": 1, "bond_lengths_ang": {"N": [1.69, 1.71, 1.74], "species O": [1.67]}, "height_over_the_clean_face's_outermost_heavy_atom_ang": -2.3, "binding_energy_eV": {"r²SCAN": 105.12, "HSE06": 105.19, "PBEsol": 105.0}, "shifts": [{"from": "the substrate's own line", "eV": {"r²SCAN": -0.11, "HSE06": -0.08, "PBEsol": -0.11}, "initial-state_part_in_r²SCAN_eV": -0.26, "final-state_part_in_r²SCAN_eV": 0.15}], "in_r²SCAN": {"bader_charge_without_and_with_the_hole_e": [3.09, 3.1], "correction_for_the_hole's_images_already_included_eV": 2.19}}, {"line": "N 1s", "atom": "N4", "which_is": "surface N bonded to H and Si, and to O of the species", "atoms_like_it_with_itself": 1, "bond_lengths_ang": {"H": [1.02], "Si": [1.76], "species O": [1.32]}, "height_over_the_clean_face's_outermost_heavy_atom_ang": -0.5, "doubt": "Its energy was slow to settle, probably as electrons drifted into a level that the hole pulls down. So every functional's value may include some or all of that transfer, and a measured line may be split, or lie higher. ", "binding_energy_eV": {"r²SCAN": 403.55, "HSE06": 403.62, "PBEsol": 403.59}, "shifts": [{"from": "the substrate's own line", "eV": {"r²SCAN": 2.53, "HSE06": 2.54, "PBEsol": 2.43}, "initial-state_part_in_r²SCAN_eV": 2.2, "final-state_part_in_r²SCAN_eV": 0.33}], "in_r²SCAN": {"bader_charge_without_and_with_the_hole_e": [-0.85, -0.86], "correction_for_the_hole's_images_already_included_eV": 2.33}}], "agreement_of_the_functionals": {"shifts_whose_sign_they_agree_on": 3, "shifts_whose_sign_they_disagree_on": 0, "other_shifts_within_0.1_eV_of_zero_in_one_or_more": 1, "their_mean_span": "0.15 eV, or 5% of the shifts' mean size"}, "clean_face's_top_atoms'_binding_energies_in_r²SCAN_eV": ["N bonded to 2 H and Si, 1.0 Å deep: 402.50", "Si bonded to 4 N, 2.6 Å deep: 105.38", "N bonded to H and 2 Si, 2.2 Å deep: 401.38", "N bonded to 3 Si, 3.2 Å deep: 400.43", "N bonded to 3 Si, 3.0 Å deep: 401.13"], "structure": {"about": "In Å, with z along the outward normal. The atoms with lines are numbered, and the rest of the species and the slab's nearest atoms follow.", "cell_ang": [[10.728, 0.0, 0.0], [0.593, 10.854, 0.0], [0.0, 0.0, 20.0]], "atoms": ["O1 0.00 0.00 0.00", "O2 1.34 0.33 0.85", "Si3 0.21 0.06 -1.66", "N4 2.41 -0.02 0.14", "H 2.59 -1.02 0.17", "N -1.42 0.35 -2.03", "N 1.34 1.23 -2.20", "N 0.84 -1.38 -2.38", "Si 2.78 0.88 -1.33", "N 3.55 -0.45 -2.16", "H -2.57 -0.64 0.57", "Si -2.43 -0.96 -1.70", "N 3.45 2.43 -0.91", "Si -1.86 1.87 -2.75", "H 1.22 -2.75 -0.02", "Si 2.41 -1.38 -3.10", "Si -0.25 -2.69 -2.76", "N -0.57 2.01 -3.89", "Si 0.86 2.63 -3.22", "N -1.61 -2.44 -1.76", "H -2.40 2.19 -0.53", "N -3.24 -0.79 -0.18", "H 0.99 3.68 0.92", "N 1.92 -3.46 -0.22"]}, "run_times": ["the ground state of a slab in VASP, in PBEsol and then r²SCAN and then HSE06, with its answer to a field (107 atoms): 416 s on 16 vCPUs (Intel Xeon).", "a core hole of a slab in VASP, in PBEsol and then r²SCAN and then HSE06, 4 runs (107 atoms): 269 to 553 s each on 16 vCPUs (AMD EPYC, Intel Xeon).", "a core hole of a slab in VASP, in r²SCAN and then HSE06 (107 atoms): 663 s on 16 vCPUs (AMD EPYC)."]}